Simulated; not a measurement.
{"formula": "SnGeTe2", "space_group": "Pnma", "property": "point defect", "of": {"defect": "Te vacancy", "site": ["Te", "4c", 0.3943, 0.25, 0.6592]}, "method": {"name": "r²SCAN+rVV10 supercell at one k-point, searched from several starting structures in PBEsol, corrected for its size, and set against HSE06's band edges", "program": "VASP 6.6.1, with our DFT code for the band edges and the permittivity, and pydefect 0.10.1 for the correction", "known_error": "Seven anion vacancies' levels were 0.6 eV from measured ones on average; formation energies were 0.5 eV off for Schottky and Frenkel pairs, nearly all in halides, and a like calculation of neutral oxygen vacancies was 0.8 eV off."}, "caution": "Some of these results are doubtful; see the notes after them.", "values": {"host_band_gap_eV": 0.59, "stable_charges": [2, 0], "further_charges_may_be_stable": true, "transition_levels": [{"charges": "+2/0", "above_valence_band_eV": 0.13, "below_conduction_band_eV": 0.46}], "formation_energy_with_fermi_level_at_valence_band_top_eV": {"+2": 1.39, "+1": 1.87, "0": 1.66}, "formation_energy_with_fermi_level_in_mid_gap_eV": 1.66, "growth_for_these_energies": {"favours_the_defect": "most", "chemical_potentials_from_elements_at_0_K_eV": {"Te": -0.14}, "in_equilibrium_with": ["the phases into which the crystal would decompose, in its place", "elemental Ge", "solid GeTe from Alexandria"]}, "opposite_growth": {"chemical_potentials_from_elements_at_0_K_eV": {"Te": -0.1}, "in_equilibrium_with": ["the phases into which the crystal would decompose, in its place", "solid GeTe from Alexandria", "solid SnTe from the Materials Project", "solid SnGeTe₃ from Alexandria"], "adds_to_formation_energy_eV": 0.04}}, "structure": {"cell": {"a": 6.444, "b": 4.175, "c": 19.996}, "sites": [["Sn", "4c", 0.156, 0.25, 0.057], ["Ge", "4c", 0.3279, 0.25, 0.8365], ["Te", "4c", 0.1172, 0.25, 0.4266], ["Te", "4c", 0.3943, 0.25, 0.6592]], "relaxed_in": "r²SCAN+rVV10", "starting_structure": "a calculated one from the Alexandria database"}, "ground_state": {"method": "r²SCAN+rVV10", "program": "our DFT code", "energy_above_hull_meV_per_atom": 109, "magnetic_order": "none"}, "notes_on_the_results": {"notes": ["Charges from +2 to 0 were calculated, in a supercell of 64 atoms whose images lie 10.5 Å apart. There, at one mean-value k-point, away from Γ, VASP relaxed eight defect structures with PBEsol, and then, with r²SCAN+rVV10, the best at each charge that the defect held. A relaxation stops, often at its first step in the second functional, once it is predicted to gain under 4 meV more in the first or 8 meV in the second, and that gain is counted. One that runs out of steps may have up to 50 meV left. The size correction (after Kumagai and Oba) uses a static permittivity taken as 14 to 32 by axis. In our DFT code's perturbation theory with r²SCAN a polar vibration is too near zero in frequency to fix the permittivity, and that vibration is taken as real and very soft.", "Aligned by the mean electrostatic potential, HSE06's valence-band top lies 0.10 eV below r²SCAN+rVV10's, and its conduction-band bottom 0.21 eV above r²SCAN+rVV10's, whose gap is 0.29 eV with the supercell's settings. These values leave out spin–orbit coupling, which narrows the ground state's gap by 0.08 eV. Unless it is said below, a deep level stays put while those edges move, so its depth changes by that edge's shift.", "The level (+2/0) takes more than one electron at once (negative U), and there the charge +1 lies 0.35 eV higher.", "At a charge of +2, its nearest Ge (at first 2.80 Å away) moves about 0.65 Å outwards, and its 2 nearest Sn (at first 2.94 Å away) move about 0.35 Å outwards. At a charge of 0, its nearest Ge (at first 2.80 Å away) moves about 0.85 Å inwards, and its 2 nearest Sn (at first 2.94 Å away) move about 0.3 Å inwards.", "These energies put the crystal 109 meV per atom above its competing phases of other formulas, so it is taken as level with them, which narrows the chemical potentials' range or fixes them.", "It didn't settle on every site, so a lower one may have been missed. No run was made at a negative charge, since the search stops where PBEsol shows no level of the defect's own for more electrons, so such a state isn't ruled out. That near the valence-band top, and at so high a charge, (+2/0) may not lie in the gap at all, given the error of the correction for the cell's size.", "No growth is in equilibrium with so unstable a crystal. Its own atoms' chemical potentials are on average 0.11 eV higher than those that are used, and one element's may be many times that, which would shift the formation energies, but not the levels.", "The remaining notes are on the crystal's structure and ground state.", "Another structure of this formula, one from Alexandria in space group R-3m, lies 73 meV per atom below the crystal.", "In r²SCAN+rVV10, a gap as narrow as this crystal's is often half the real one, or less."]}, "run_times": {"this_property": ["Our DFT code, r²SCAN single point, 2 runs (16 atoms): 15 s (18 k-points) and 26 s (80 k-points) on 4 vCPUs (AMD EPYC).", "Our DFT code, r²SCAN single point with band energies, 5 runs (16 atoms, 48 k-points): from 13 s (bands at 30 k-points) to 24 s (bands at 44 k-points) on 16 vCPUs (AMD EPYC), summing to 86 s.", "Our DFT code, HSE06 single point with band energies (16 atoms, 30 k-points, bands at 4 k-points): 3.4 min on 32 vCPUs (AMD EPYC).", "Our DFT code, r²SCAN single point with band energies (16 atoms, 50 k-points, bands at 4 k-points): 23 s on 4 vCPUs (AMD EPYC).", "Our DFT code, r²SCAN DFPT Γ-point phonons, permittivity and Born charges with their ground state (16 atoms, 80 k-points, 198-point k-mesh for the density and further k-points of its own for the field's response): 4.2 min on 16 vCPUs (AMD EPYC).", "Our DFT code, r²SCAN DFPT Γ-point phonons with their ground state (16 atoms, 280 k-points): 5.8 min on 16 vCPUs (AMD EPYC).", "pydefect, finite-size charge corrections, 14 runs: 2 to 7 s each on 4 vCPUs (AMD EPYC), summing to 41 s.", "Its runs, timed or not, include those on the perfect crystal, and any on an element, but not those behind its hull of competing phases."]}}